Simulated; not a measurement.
{"formula": "NaPb2IO6", "space_group": "P2_1/c", "property": "surface energy and band edges", "of": {"face": "(1 0 0)", "terminations": ["half a plane of Na, with O at 1.02 Å beneath it as cut", "half a plane of Na, with O at 1.02 Å beneath it as cut"]}, "method": {"name": "r²SCAN on a slab, with HSE06 for the band edges that are marked so", "program": "dft", "known_error": "In our tests on ten faces, ionisation energies were on average 0.4 eV off in HSE06 and 0.8 in r²SCAN, and up to 1.1 and 1.7 too low (MgO), and seven faces' affinities 0.3 and 0.4 eV off on average, and up to 0.9 and 1.2; the surface energy is untested."}, "notes": ["The cut leaves half of one plane on each side, and a face that ends in a whole plane can have very different values.", "The cut breaks 10.4 Na–O (2.31 to 2.37 Å) and 6.9 Pb–O (2.65 Å) bonds per nm², for the two new faces together.", "The slab's two sides end in the same planes, but their atoms may lie differently, so its energy and stress are their means, and any pair of numbers has one for each.", "The slab is bare and stoichiometric. A learned potential (PET-OMat) chose its cut and starting positions, from which r²SCAN relaxed it, with its middle held. A reconstruction may have been missed.", "The remaining notes are on the crystal's structure and ground state.", "The gap in r²SCAN is typically 20 to 30% too narrow, by our tests.", "With spin–orbit coupling a gap in r²SCAN is usually too narrow, so it needn't be nearer the real one than the gap without."], "structure": {"cell": {"a": 6.023, "b": 5.687, "c": 10.15, "beta": 125.73}, "sites": [["Na", "2a", 0, 0, 0], ["Pb", "4e", 0.2652, 0.0142, 0.7589], ["I", "2d", 0.5, 0, 0.5], ["O", "4e", 0.2077, 0.0363, 0.2796], ["O", "4e", 0.3233, 0.2057, 0.5577], ["O", "4e", 0.3306, 0.7373, 0.5204]], "relaxed_in": "r²SCAN", "starting_structure": "a calculated one from the Materials Project", "slab": {"atoms": 200, "thickness_A": 24.4, "surface_cell": {"a": 10.15, "b": 11.37, "gamma": 90.0}}}, "values": {"mean_surface_energy_J_per_m2": 0.44, "ionisation_energy_eV": [5.08, 5.13], "electron_affinity_eV": [1.66, 1.71], "ionisation_energy_hse06_eV": [5.6, 5.65], "electron_affinity_hse06_eV": [1.24, 1.3], "mean_tensile_surface_stress_averaged_over_directions_N_per_m": 0.5, "outer_atoms_move_out_from_slab_middle_A": [{"Na": -0.29}, {"Na": -0.32}]}, "ground_state": {"method": "r²SCAN", "program": "dft", "energy_above_hull_meV_per_atom": 0, "magnetic_order": "none"}, "notes_on_the_results": {"notes": ["The values leave out spin–orbit coupling, which takes the crystal's gap from 3.42 to 3.26 eV, and can move both band edges.", "Another cut of this face gives 0.46 J/m²."]}, "run_times": {"this_property": ["The learned potential PET-OMat, first guess at the structure, which DFT may not use (20 atoms): 9 s on 4 vCPUs (AMD EPYC).", "The learned potential PET-OMat, screening and relaxations of candidate slabs, 3 runs (at most 128 atoms): from 88 s (1 face) to 17 min (14 faces) on 16 vCPUs (AMD EPYC), summing to 21 min.", "r²SCAN relaxation in a fixed cell, 8 runs (cell with vacuum): from 28 s (40 atoms, 6 k-points, 9 steps) to 7.2 min (200 atoms, 4 k-points, 7 steps) on 16 vCPUs, summing to 13 min.", "r²SCAN single point, 11 runs (cell with vacuum): from 12 s (60 atoms, 6 k-points) to 2.1 min (200 atoms, 4 k-points) on 16 vCPUs, summing to 8.3 min.", "r²SCAN single point, 6 runs: from 12 s (20 atoms, 40 k-points) to 36 s (40 atoms, 6 k-points, cell with vacuum) on 4 vCPUs (AMD EPYC), summing to 2.2 min.", "r²SCAN single point with band energies, 4 runs (cell with vacuum): from 51 s (60 atoms, 16 k-points, bands at 22 k-points) to 5.3 min (200 atoms, 4 k-points, bands at 12 k-points) on 16 vCPUs (AMD EPYC), summing to 8.7 min.", "r²SCAN single point with band energies, 2 runs (20 atoms, 24 k-points, bands at 1 k-point): 10 to 11 s each on 4 vCPUs (AMD EPYC).", "HSE06 single point with band energies (20 atoms, 24 k-points, bands at 3 k-points): 33 s on 16 vCPUs (Intel Xeon).", "HSE06 single point, 4 runs (cell with vacuum): from 48 s (40 atoms, 6 k-points) to 4.9 min (120 atoms, 4 k-points) on 16 vCPUs (AMD EPYC), summing to 8.7 min.", "Together these used 16 vCPU-hours.", "These runs were for 4 cuts of its faces together."]}}